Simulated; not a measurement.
{"material": "amorphous La₂Sr₂O₅ on GaN", "family": "amorphous insulators on GaN and silicon carbide", "design": {"channel": "GaN", "host": "Sr", "guest": "La", "share": 0.5, "nitrogen": 0}, "what": "one periodic stack of amorphous La₂Sr₂O₅ and GaN(0001), with two interfaces", "formula": "Ga120La22Sr22H18N120O64", "method": "Quenched from the melt with the learned potential PET-MAD, and partly relaxed in r²SCAN with the channel's inner planes held. The barriers use this stack's line-up, HSE06 edges for the channel, and dielectric-dependent PBE0 edges for the vibrating glass. The channel is two mirrored halves, whose backs are capped with hydrogen and face each other across a gap.", "check_against_measurements": {"summary": "Barriers for holes were compared with 18 photoemission values from three groups, mostly of simple oxides on GaN. A change of insulator within one group's values was 0.63 eV off, against 1.03 eV for predicting no change, but among the metal oxides alone it was hardly better than predicting no change. Barriers for electrons failed the same check (1.6 eV off, no better than no change), and oxynitrides, the interface's own dipole and the other properties are unchecked.", "properties": {"barrier for holes": {"bar": "missed, with an error in a change of 0.63 eV, where 0.5 was allowed and predicting no change gives 1.03", "least_change_taken_as_resolved": "0.65 eV"}}, "failed": {"barrier for electrons": "an error in a change of 1.63 eV, against a bar of 0.50 and 1.60 for predicting no change"}}, "known_limit": "Against 12 measured cases on GaN and SiC, ten of this method's conduction edges were within about 0.8 eV, as often high as low. MgO's was about 3 eV too low, and that of an oxide of Al and Ti 1.5 eV too high. So a change in the barrier for electrons between insulators was no better than predicting none.", "caveats": ["By our own rule, a cell is partly crystallised if its cations' strongest Bragg peak is over half a perfect crystal's. Glassy ones have 0.15 to 0.4 of it, and some lie between.", "The hybrid's gaps of these glasses can miss those of real films by about 2 eV either way. Silica's is 9.9 eV against a measured 8.9 (Afanas'ev and Stesmans, 2000), and MgO's barriers on GaN are 2.3 eV for holes and 0.1 for electrons, against a measured 1.2 and 2.8 (Supardan and colleagues, 2019)."], "against_photoemission": "This very pair wasn't compared. In the check's La₂O₃ on GaN, the barrier for holes is 0.97 eV below one group's measured value. This design may miss by another amount.", "quench_ps": 13.8, "partly_crystallised": false, "strongest_bragg_peak_of_the_cations": 0.348, "barriers_ev": {"electrons": 1.263, "holes": 0.126}, "r2scan_gap_at_one_k_point_ev": 1.89, "largest_force_left_ev_angstrom": 0.326, "structure_from_learned_potential": {"lattice_angstrom": [[9.567, 5.524, 0.0], [-9.567, 5.524, 0.0], [0.0, 0.0, 50.964]], "sites_fractional": [["Ga", 0.0019, 0.5008, 0.5555], ["Ga", 0.1701, 0.8322, 0.5434], ["Ga", 0.0078, 0.0016, 0.5446], ["Ga", 0.1691, 0.3348, 0.5518], ["Ga", 0.3432, 0.6614, 0.5521], ["Ga", 0.3152, 0.1482, 0.5516], ["Ga", 0.4969, 0.4898, 0.5532], ["Ga", 0.6666, 0.8298, 0.5431], ["Ga", 0.4949, 0.993, 0.5514], ["Ga", 0.6619, 0.3259, 0.5519], ["Ga", 0.8357, 0.674, 0.5517], ["Ga", 0.8321, 0.1645, 0.5535], ["N", 0.1716, 0.6639, 0.5398], ["N", 0.3347, 0.9979, 0.5364], ["N", 0.1657, 0.1699, 0.5361], ["N", 0.3366, 0.4963, 0.538], ["N", 0.5011, 0.8318, 0.5372], ["N", 0.4904, 0.3199, 0.5397], ["N", 0.6639, 0.6605, 0.5382], ["N", 0.8364, 0.998, 0.5383], ["N", 0.6647, 0.1597, 0.5388], ["N", 0.8334, 0.5018, 0.5406], ["N", 0.003, 0.8326, 0.5363], ["N", 0.9985, 0.3338, 0.5401], ["Ga", 0.1668, 0.663, 0.4997], ["Ga", 0.3356, 0.0023, 0.4983], ["Ga", 0.1689, 0.1696, 0.4984], ["Ga", 0.3342, 0.4991, 0.5], ["Ga", 0.4977, 0.8332, 0.4987], ["Ga", 0.4989, 0.3316, 0.5007], ["Ga", 0.6655, 0.6629, 0.4991], ["Ga", 0.8342, 0.0024, 0.4984], ["Ga", 0.6666, 0.1661, 0.5004], ["Ga", 0.8337, 0.4994, 0.5011], ["Ga", 0.9988, 0.832, 0.4976], ["Ga", 0.0001, 0.3337, 0.5011], ["N", 0.0, 0.5, 0.487], ["N", 0.1667, 0.8333, 0.487], ["N", 0.0, 0.0, 0.487], ["N", 0.1667, 0.3333, 0.487], ["N", 0.3333, 0.6667, 0.487], ["N", 0.3333, 0.1667, 0.487], ["N", 0.5, 0.5, 0.487], ["N", 0.6667, 0.8333, 0.487], ["N", 0.5, 0.0, 0.487], ["N", 0.6667, 0.3333, 0.487], ["N", 0.8333, 0.6667, 0.487], ["N", 0.8333, 0.1667, 0.487], ["Ga", 0.0, 0.5, 0.4486], ["Ga", 0.1667, 0.8333, 0.4486], ["Ga", 0.0, 0.0, 0.4486], ["Ga", 0.1667, 0.3333, 0.4486], ["Ga", 0.3333, 0.6667, 0.4486], ["Ga", 0.3333, 0.1667, 0.4486], ["Ga", 0.5, 0.5, 0.4486], ["Ga", 0.6667, 0.8333, 0.4486], ["Ga", 0.5, 0.0, 0.4486], ["Ga", 0.6667, 0.3333, 0.4486], ["Ga", 0.8333, 0.6667, 0.4486], ["Ga", 0.8333, 0.1667, 0.4486], ["N", 0.1667, 0.6667, 0.4361], ["N", 0.3333, 1.0, 0.4361], ["N", 0.1667, 0.1667, 0.4361], ["N", 0.3333, 0.5, 0.4361], ["N", 0.5, 0.8333, 0.4361], ["N", 0.5, 0.3333, 0.4361], ["N", 0.6667, 0.6667, 0.4361], ["N", 0.8333, 1.0, 0.4361], ["N", 0.6667, 0.1667, 0.4361], ["N", 0.8333, 0.5, 0.4361], ["N", 0.0, 0.8333, 0.4361], ["N", 1.0, 0.3333, 0.4361], ["Ga", 0.1667, 0.6667, 0.3977], ["Ga", 0.3333, 1.0, 0.3977], ["Ga", 0.1667, 0.1667, 0.3977], ["Ga", 0.3333, 0.5, 0.3977], ["Ga", 0.5, 0.8333, 0.3977], ["Ga", 0.5, 0.3333, 0.3977], ["Ga", 0.6667, 0.6667, 0.3977], ["Ga", 0.8333, 1.0, 0.3977], ["Ga", 0.6667, 0.1667, 0.3977], ["Ga", 0.8333, 0.5, 0.3977], ["Ga", 0.0, 0.8333, 0.3977], ["Ga", 1.0, 0.3333, 0.3977], ["N", 0.0, 0.5, 0.3851], ["N", 0.1667, 0.8333, 0.3851], ["N", 0.0, 0.0, 0.3851], ["N", 0.1667, 0.3333, 0.3851], ["N", 0.3333, 0.6667, 0.3851], ["N", 0.3333, 0.1667, 0.3851], ["N", 0.5, 0.5, 0.3851], ["N", 0.6667, 0.8333, 0.3851], ["N", 0.5, 0.0, 0.3851], ["N", 0.6667, 0.3333, 0.3851], ["N", 0.8333, 0.6667, 0.3851], ["N", 0.8333, 0.1667, 0.3851], ["Ga", 0.0, 0.5, 0.3467], ["Ga", 0.1667, 0.8333, 0.3467], ["Ga", 0.0, 0.0, 0.3467], ["Ga", 0.1667, 0.3333, 0.3467], ["Ga", 0.3333, 0.6667, 0.3467], ["Ga", 0.3333, 0.1667, 0.3467], ["Ga", 0.5, 0.5, 0.3467], ["Ga", 0.6667, 0.8333, 0.3467], ["Ga", 0.5, 0.0, 0.3467], ["Ga", 0.6667, 0.3333, 0.3467], ["Ga", 0.8333, 0.6667, 0.3467], ["Ga", 0.8333, 0.1667, 0.3467], ["N", 0.1667, 0.6667, 0.3341], ["N", 0.3333, 1.0, 0.3341], ["N", 0.1667, 0.1667, 0.3341], ["N", 0.3333, 0.5, 0.3341], ["N", 0.5, 0.8333, 0.3341], ["N", 0.5, 0.3333, 0.3341], ["N", 0.6667, 0.6667, 0.3341], ["N", 0.8333, 1.0, 0.3341], ["N", 0.6667, 0.1667, 0.3341], ["N", 0.8333, 0.5, 0.3341], ["N", 0.0, 0.8333, 0.3341], ["N", 1.0, 0.3333, 0.3341], ["H", 0.3333, 1.0, 0.3141], ["H", 0.1667, 0.1667, 0.3141], ["H", 0.3333, 0.5, 0.3141], ["H", 0.5, 0.8333, 0.3141], ["H", 0.6667, 0.6667, 0.3141], ["H", 0.6667, 0.1667, 0.3141], ["H", 0.8333, 0.5, 0.3141], ["H", 0.0, 0.8333, 0.3141], ["H", 1.0, 0.3333, 0.3141], ["Ga", 0.0041, 0.4968, 0.9972], ["Ga", 0.1724, 0.8336, 0.0068], ["Ga", 0.9972, 0.9974, 0.0003], ["Ga", 0.1626, 0.3247, 0.9987], ["Ga", 0.3408, 0.6795, 0.9993], ["Ga", 0.3443, 0.1668, 0.9988], ["Ga", 0.4992, 0.5009, 0.9955], ["Ga", 0.6684, 0.8354, 0.0107], ["Ga", 0.5229, 0.0011, 0.0002], ["Ga", 0.6772, 0.3378, 0.998], ["Ga", 0.8437, 0.6656, 0.9986], ["Ga", 0.8121, 0.1484, 0.0022], ["N", 0.1677, 0.6638, 0.0127], ["N", 0.346, 0.9982, 0.0113], ["N", 0.1717, 0.162, 0.0118], ["N", 0.3314, 0.5015, 0.01], ["N", 0.502, 0.8336, 0.0159], ["N", 0.507, 0.3397, 0.0106], ["N", 0.6712, 0.6666, 0.0111], ["N", 0.8373, 0.0003, 0.0157], ["N", 0.6645, 0.1739, 0.0151], ["N", 0.8418, 0.5019, 0.012], ["N", 0.0048, 0.8346, 0.013], ["N", 0.9913, 0.3216, 0.0107], ["Ga", 0.166, 0.6637, 0.0514], ["Ga", 0.3369, 0.0023, 0.0512], ["Ga", 0.168, 0.1668, 0.0504], ["Ga", 0.3336, 0.4999, 0.0495], ["Ga", 0.4973, 0.8333, 0.0533], ["Ga", 0.5019, 0.3348, 0.0496], ["Ga", 0.6666, 0.6622, 0.0511], ["Ga", 0.8365, 0.003, 0.0534], ["Ga", 0.6664, 0.1685, 0.0522], ["Ga", 0.8345, 0.4992, 0.0502], ["Ga", 0.9988, 0.8332, 0.0517], ["Ga", 0.9992, 0.3324, 0.05], ["N", 0.0, 0.5, 0.0635], ["N", 0.1667, 0.8333, 0.0635], ["N", 0.0, 0.0, 0.0635], ["N", 0.1667, 0.3333, 0.0635], ["N", 0.3333, 0.6667, 0.0635], ["N", 0.3333, 0.1667, 0.0635], ["N", 0.5, 0.5, 0.0635], ["N", 0.6667, 0.8333, 0.0635], ["N", 0.5, 0.0, 0.0635], ["N", 0.6667, 0.3333, 0.0635], ["N", 0.8333, 0.6667, 0.0635], ["N", 0.8333, 0.1667, 0.0635], ["Ga", 0.0, 0.5, 0.1019], ["Ga", 0.1667, 0.8333, 0.1019], ["Ga", 0.0, 0.0, 0.1019], ["Ga", 0.1667, 0.3333, 0.1019], ["Ga", 0.3333, 0.6667, 0.1019], ["Ga", 0.3333, 0.1667, 0.1019], ["Ga", 0.5, 0.5, 0.1019], ["Ga", 0.6667, 0.8333, 0.1019], ["Ga", 0.5, 0.0, 0.1019], ["Ga", 0.6667, 0.3333, 0.1019], ["Ga", 0.8333, 0.6667, 0.1019], ["Ga", 0.8333, 0.1667, 0.1019], ["N", 0.1667, 0.6667, 0.1145], ["N", 0.3333, 1.0, 0.1145], ["N", 0.1667, 0.1667, 0.1145], ["N", 0.3333, 0.5, 0.1145], ["N", 0.5, 0.8333, 0.1145], ["N", 0.5, 0.3333, 0.1145], ["N", 0.6667, 0.6667, 0.1145], ["N", 0.8333, 1.0, 0.1145], ["N", 0.6667, 0.1667, 0.1145], ["N", 0.8333, 0.5, 0.1145], ["N", 0.0, 0.8333, 0.1145], ["N", 1.0, 0.3333, 0.1145], ["Ga", 0.1667, 0.6667, 0.1529], ["Ga", 0.3333, 1.0, 0.1529], ["Ga", 0.1667, 0.1667, 0.1529], ["Ga", 0.3333, 0.5, 0.1529], ["Ga", 0.5, 0.8333, 0.1529], ["Ga", 0.5, 0.3333, 0.1529], ["Ga", 0.6667, 0.6667, 0.1529], ["Ga", 0.8333, 1.0, 0.1529], ["Ga", 0.6667, 0.1667, 0.1529], ["Ga", 0.8333, 0.5, 0.1529], ["Ga", 0.0, 0.8333, 0.1529], ["Ga", 1.0, 0.3333, 0.1529], ["N", 0.0, 0.5, 0.1654], ["N", 0.1667, 0.8333, 0.1654], ["N", 0.0, 0.0, 0.1654], ["N", 0.1667, 0.3333, 0.1654], ["N", 0.3333, 0.6667, 0.1654], ["N", 0.3333, 0.1667, 0.1654], ["N", 0.5, 0.5, 0.1654], ["N", 0.6667, 0.8333, 0.1654], ["N", 0.5, 0.0, 0.1654], ["N", 0.6667, 0.3333, 0.1654], ["N", 0.8333, 0.6667, 0.1654], ["N", 0.8333, 0.1667, 0.1654], ["Ga", 0.0, 0.5, 0.2038], ["Ga", 0.1667, 0.8333, 0.2038], ["Ga", 0.0, 0.0, 0.2038], ["Ga", 0.1667, 0.3333, 0.2038], ["Ga", 0.3333, 0.6667, 0.2038], ["Ga", 0.3333, 0.1667, 0.2038], ["Ga", 0.5, 0.5, 0.2038], ["Ga", 0.6667, 0.8333, 0.2038], ["Ga", 0.5, 0.0, 0.2038], ["Ga", 0.6667, 0.3333, 0.2038], ["Ga", 0.8333, 0.6667, 0.2038], ["Ga", 0.8333, 0.1667, 0.2038], ["N", 0.1667, 0.6667, 0.2164], ["N", 0.3333, 1.0, 0.2164], ["N", 0.1667, 0.1667, 0.2164], ["N", 0.3333, 0.5, 0.2164], ["N", 0.5, 0.8333, 0.2164], ["N", 0.5, 0.3333, 0.2164], ["N", 0.6667, 0.6667, 0.2164], ["N", 0.8333, 1.0, 0.2164], ["N", 0.6667, 0.1667, 0.2164], ["N", 0.8333, 0.5, 0.2164], ["N", 0.0, 0.8333, 0.2164], ["N", 1.0, 0.3333, 0.2164], ["H", 0.3333, 1.0, 0.2364], ["H", 0.1667, 0.1667, 0.2364], ["H", 0.3333, 0.5, 0.2364], ["H", 0.5, 0.8333, 0.2364], ["H", 0.6667, 0.6667, 0.2364], ["H", 0.6667, 0.1667, 0.2364], ["H", 0.8333, 0.5, 0.2364], ["H", 0.0, 0.8333, 0.2364], ["H", 1.0, 0.3333, 0.2364], ["O", 0.7485, 0.7425, 0.8663], ["Sr", 0.7887, 0.8691, 0.826], ["La", 0.9972, 0.9366, 0.6153], ["O", 0.1744, 0.4044, 0.8392], ["Sr", 0.0153, 0.305, 0.6161], ["O", 0.6937, 0.6136, 0.812], ["Sr", 0.5345, 0.5959, 0.8964], ["O", 0.0914, 0.8421, 0.6429], ["O", 0.6451, 0.3051, 0.7048], ["O", 0.2175, 0.4186, 0.7155], ["O", 0.1566, 0.1199, 0.8567], ["La", 0.8561, 0.3541, 0.6777], ["O", 0.4233, 0.0555, 0.7647], ["O", 0.324, 0.294, 0.802], ["Sr", 0.1081, 0.5184, 0.8032], ["Sr", 0.1961, 0.8968, 0.83], ["O", 0.5194, 0.4839, 0.5887], ["Sr", 0.7605, 0.2404, 0.8758], ["Sr", 0.7146, 0.7771, 0.9542], ["La", 0.3244, 0.9972, 0.6672], ["Sr", 0.5215, 0.9187, 0.8485], ["O", 0.9372, 0.5435, 0.7072], ["La", 0.5298, 0.3714, 0.6738], ["O", 0.4188, 0.467, 0.6454], ["O", 0.0218, 0.5278, 0.5913], ["O", 0.8614, 0.7403, 0.5855], ["La", 0.3321, 0.2735, 0.6119], ["O", 0.663, 0.59, 0.6965], ["O", 0.9495, 0.5721, 0.837], ["La", 0.5412, 0.663, 0.6171], ["O", 0.0704, 0.4012, 0.6607], ["La", 0.7453, 0.5524, 0.8564], ["Sr", 0.1029, 0.192, 0.6832], ["La", 0.5999, 0.6798, 0.769], ["O", 0.112, 0.1479, 0.6348], ["O", 0.9457, 0.3971, 0.9026], ["La", 0.7404, 0.5013, 0.7321], ["O", 0.8628, 0.4661, 0.7693], ["Sr", 0.1765, 0.9539, 0.7591], ["O", 0.6305, 0.8893, 0.7521], ["La", 0.1681, 0.3034, 0.8823], ["O", 0.023, 0.934, 0.8045], ["Sr", 0.2788, 0.53, 0.9444], ["O", 0.2918, 0.5409, 0.8971], ["O", 0.9491, 0.9808, 0.9659], ["La", 0.5426, 0.3154, 0.9336], ["O", 0.7679, 0.803, 0.6405], ["O", 0.6623, 0.3108, 0.5875], ["O", 0.7117, 0.3294, 0.9629], ["Sr", 0.844, 0.9535, 0.8898], ["La", 0.1012, 0.1793, 0.8137], ["La", 0.871, 0.9937, 0.735], ["O", 0.7665, 0.4841, 0.6537], ["O", 0.4478, 0.7735, 0.6433], ["La", 0.62, 0.1236, 0.6119], ["O", 0.0389, 0.5017, 0.962], ["O", 0.5084, 0.5246, 0.9596], ["O", 0.4476, 0.9573, 0.5861], ["Sr", 0.5126, 0.2511, 0.793], ["O", 0.3563, 0.1521, 0.9633], ["O", 0.1596, 0.7614, 0.7876], ["La", 0.2777, 0.3496, 0.7527], ["O", 0.7621, 0.1402, 0.6489], ["O", 0.3798, 0.7538, 0.9662], ["O", 0.4939, 0.4384, 0.8574], ["Sr", 0.5092, 0.9385, 0.9339], ["O", 0.8311, 0.746, 0.7552], ["La", 0.9118, 0.6647, 0.7915], ["O", 0.0713, 0.3082, 0.7794], ["O", 0.3528, 0.5751, 0.7807], ["O", 0.1906, 0.3249, 0.5867], ["Sr", 0.257, 0.7506, 0.609], ["La", 0.4157, 0.5272, 0.8235], ["Sr", 0.8092, 0.5274, 0.6077], ["O", 0.703, 0.4971, 0.9047], ["O", 0.3125, 0.1652, 0.6871], ["La", 0.1512, 0.1133, 0.9411], ["O", 0.1086, 0.1097, 0.742], ["La", 0.86, 0.7205, 0.674], ["O", 0.8465, 0.1796, 0.7159], ["Sr", 0.0015, 0.3984, 0.7387], ["O", 0.0845, 0.7258, 0.9007], ["O", 0.8744, 0.9349, 0.6924], ["Sr", 0.2966, 0.5583, 0.6751], ["Sr", 0.9124, 0.2596, 0.9437], ["O", 0.146, 0.2979, 0.963], ["O", 0.8187, 0.1355, 0.5887], ["O", 0.0089, 0.1547, 0.9137], ["Sr", 0.4156, 0.8397, 0.7824], ["O", 0.6727, 0.0299, 0.9743], ["O", 0.4892, 0.9589, 0.6891], ["Sr", 0.5891, 0.0885, 0.7281], ["O", 0.2849, 0.7406, 0.8424], ["O", 0.6338, 0.8346, 0.9159], ["La", 0.9234, 0.5775, 0.9294], ["O", 0.3823, 0.6656, 0.5868], ["Sr", 0.3986, 0.1924, 0.8691], ["La", 0.1319, 0.5963, 0.8726], ["O", 0.5305, 0.4468, 0.7574], ["O", 0.8574, 0.6758, 0.9632], ["O", 0.4612, 0.1723, 0.6391], ["O", 0.2138, 0.0635, 0.5828], ["O", 0.7808, 0.0545, 0.856], ["O", 0.5554, 0.7837, 0.8142], ["La", 0.6681, 0.9346, 0.6691], ["O", 0.5574, 0.1454, 0.9044], ["O", 0.3269, 0.2727, 0.9105], ["O", 0.4561, 0.0847, 0.8335]]}, "structure_after_r2scan": {"lattice_angstrom": [[9.567, 5.524, 0.0], [-9.567, 5.524, 0.0], [0.0, 0.0, 50.964]], "sites_fractional": [["Ga", 0.0013, 0.502, 0.5542], ["Ga", 0.1666, 0.8355, 0.5456], ["Ga", 0.0199, 0.0043, 0.55], ["Ga", 0.1643, 0.3341, 0.5514], ["Ga", 0.3431, 0.6645, 0.5518], ["Ga", 0.3125, 0.1507, 0.549], ["Ga", 0.4915, 0.489, 0.5534], ["Ga", 0.6688, 0.8326, 0.5449], ["Ga", 0.4921, 0.9942, 0.5516], ["Ga", 0.6632, 0.3288, 0.5525], ["Ga", 0.8324, 0.6733, 0.5519], ["Ga", 0.8288, 0.1622, 0.5537], ["N", 0.1724, 0.6683, 0.5396], ["N", 0.332, 0.9986, 0.5362], ["N", 0.1648, 0.1735, 0.5352], ["N", 0.3328, 0.497, 0.5379], ["N", 0.5031, 0.8352, 0.5374], ["N", 0.4912, 0.3217, 0.5395], ["N", 0.66, 0.66, 0.5385], ["N", 0.8422, 0.9989, 0.5397], ["N", 0.6624, 0.161, 0.5389], ["N", 0.8323, 0.5027, 0.5401], ["N", 0.9992, 0.8312, 0.5365], ["N", 0.9944, 0.333, 0.5396], ["Ga", 0.167, 0.6648, 0.5002], ["Ga", 0.3346, 0.0012, 0.4985], ["Ga", 0.1669, 0.1687, 0.4984], ["Ga", 0.3334, 0.4988, 0.5002], ["Ga", 0.4988, 0.8338, 0.4992], ["Ga", 0.4991, 0.3318, 0.5008], ["Ga", 0.6652, 0.6635, 0.4997], ["Ga", 0.8365, 0.0025, 0.5], ["Ga", 0.6663, 0.1662, 0.5008], ["Ga", 0.8335, 0.5001, 0.5012], ["Ga", 0.9987, 0.8328, 0.4987], ["Ga", 0.9992, 0.3334, 0.5011], ["N", 0.0, 0.5, 0.487], ["N", 0.1667, 0.8333, 0.487], ["N", 0.0, 0.0, 0.487], ["N", 0.1667, 0.3333, 0.487], ["N", 0.3333, 0.6667, 0.487], ["N", 0.3333, 0.1667, 0.487], ["N", 0.5, 0.5, 0.487], ["N", 0.6667, 0.8333, 0.487], ["N", 0.5, 0.0, 0.487], ["N", 0.6667, 0.3333, 0.487], ["N", 0.8333, 0.6667, 0.487], ["N", 0.8333, 0.1667, 0.487], ["Ga", 0.0, 0.5, 0.4486], ["Ga", 0.1667, 0.8333, 0.4486], ["Ga", 0.0, 0.0, 0.4486], ["Ga", 0.1667, 0.3333, 0.4486], ["Ga", 0.3333, 0.6667, 0.4486], ["Ga", 0.3333, 0.1667, 0.4486], ["Ga", 0.5, 0.5, 0.4486], ["Ga", 0.6667, 0.8333, 0.4486], ["Ga", 0.5, 0.0, 0.4486], ["Ga", 0.6667, 0.3333, 0.4486], ["Ga", 0.8333, 0.6667, 0.4486], ["Ga", 0.8333, 0.1667, 0.4486], ["N", 0.1667, 0.6667, 0.4361], ["N", 0.3333, 1.0, 0.4361], ["N", 0.1667, 0.1667, 0.4361], ["N", 0.3333, 0.5, 0.4361], ["N", 0.5, 0.8333, 0.4361], ["N", 0.5, 0.3333, 0.4361], ["N", 0.6667, 0.6667, 0.4361], ["N", 0.8333, 1.0, 0.4361], ["N", 0.6667, 0.1667, 0.4361], ["N", 0.8333, 0.5, 0.4361], ["N", 0.0, 0.8333, 0.4361], ["N", 1.0, 0.3333, 0.4361], ["Ga", 0.1667, 0.6667, 0.3977], ["Ga", 0.3333, 1.0, 0.3977], ["Ga", 0.1667, 0.1667, 0.3977], ["Ga", 0.3333, 0.5, 0.3977], ["Ga", 0.5, 0.8333, 0.3977], ["Ga", 0.5, 0.3333, 0.3977], ["Ga", 0.6667, 0.6667, 0.3977], ["Ga", 0.8333, 1.0, 0.3977], ["Ga", 0.6667, 0.1667, 0.3977], ["Ga", 0.8333, 0.5, 0.3977], ["Ga", 0.0, 0.8333, 0.3977], ["Ga", 1.0, 0.3333, 0.3977], ["N", 0.0, 0.5, 0.3851], ["N", 0.1667, 0.8333, 0.3851], ["N", 0.0, 0.0, 0.3851], ["N", 0.1667, 0.3333, 0.3851], ["N", 0.3333, 0.6667, 0.3851], ["N", 0.3333, 0.1667, 0.3851], ["N", 0.5, 0.5, 0.3851], ["N", 0.6667, 0.8333, 0.3851], ["N", 0.5, 0.0, 0.3851], ["N", 0.6667, 0.3333, 0.3851], ["N", 0.8333, 0.6667, 0.3851], ["N", 0.8333, 0.1667, 0.3851], ["Ga", 0.0, 0.5, 0.3467], ["Ga", 0.1667, 0.8333, 0.3467], ["Ga", 0.0, 0.0, 0.3467], ["Ga", 0.1667, 0.3333, 0.3467], ["Ga", 0.3333, 0.6667, 0.3467], ["Ga", 0.3333, 0.1667, 0.3467], ["Ga", 0.5, 0.5, 0.3467], ["Ga", 0.6667, 0.8333, 0.3467], ["Ga", 0.5, 0.0, 0.3467], ["Ga", 0.6667, 0.3333, 0.3467], ["Ga", 0.8333, 0.6667, 0.3467], ["Ga", 0.8333, 0.1667, 0.3467], ["N", 0.1667, 0.6667, 0.3341], ["N", 0.3333, 1.0, 0.3341], ["N", 0.1667, 0.1667, 0.3341], ["N", 0.3333, 0.5, 0.3341], ["N", 0.5, 0.8333, 0.3341], ["N", 0.5, 0.3333, 0.3341], ["N", 0.6667, 0.6667, 0.3341], ["N", 0.8333, 1.0, 0.3341], ["N", 0.6667, 0.1667, 0.3341], ["N", 0.8333, 0.5, 0.3341], ["N", 0.0, 0.8333, 0.3341], ["N", 1.0, 0.3333, 0.3341], ["H", 0.3333, 1.0, 0.3141], ["H", 0.1667, 0.1667, 0.3141], ["H", 0.3333, 0.5, 0.3141], ["H", 0.5, 0.8333, 0.3141], ["H", 0.6667, 0.6667, 0.3141], ["H", 0.6667, 0.1667, 0.3141], ["H", 0.8333, 0.5, 0.3141], ["H", 0.0, 0.8333, 0.3141], ["H", 1.0, 0.3333, 0.3141], ["Ga", 0.0008, 0.4983, 0.9972], ["Ga", 0.1712, 0.8337, 0.0057], ["Ga", 0.9967, 0.9989, 0.9995], ["Ga", 0.1608, 0.3275, 0.9981], ["Ga", 0.3389, 0.6804, 0.9991], ["Ga", 0.3409, 0.1672, 0.9978], ["Ga", 0.4964, 0.5029, 0.9952], ["Ga", 0.6675, 0.8362, 0.0105], ["Ga", 0.5206, 0.0011, 0.9998], ["Ga", 0.6735, 0.3373, 0.9972], ["Ga", 0.8387, 0.6658, 0.9982], ["Ga", 0.8107, 0.1485, 0.0017], ["N", 0.166, 0.6643, 0.0128], ["N", 0.3442, 0.9995, 0.011], ["N", 0.1701, 0.1642, 0.0115], ["N", 0.3294, 0.5028, 0.0103], ["N", 0.5009, 0.8342, 0.0157], ["N", 0.504, 0.3398, 0.0102], ["N", 0.668, 0.6666, 0.0116], ["N", 0.8365, 0.001, 0.0155], ["N", 0.6632, 0.174, 0.0148], ["N", 0.838, 0.502, 0.0119], ["N", 0.0035, 0.835, 0.0125], ["N", 0.9893, 0.323, 0.0107], ["Ga", 0.1658, 0.6641, 0.0512], ["Ga", 0.3367, 0.0024, 0.0507], ["Ga", 0.1679, 0.1671, 0.0499], ["Ga", 0.3332, 0.5001, 0.0493], ["Ga", 0.4971, 0.8334, 0.053], ["Ga", 0.5016, 0.3348, 0.0491], ["Ga", 0.6663, 0.6622, 0.0509], ["Ga", 0.8366, 0.0031, 0.053], ["Ga", 0.6662, 0.1687, 0.0518], ["Ga", 0.8339, 0.4991, 0.0499], ["Ga", 0.9988, 0.8333, 0.0511], ["Ga", 0.9988, 0.3324, 0.0497], ["N", 0.0, 0.5, 0.0635], ["N", 0.1667, 0.8333, 0.0635], ["N", 0.0, 0.0, 0.0635], ["N", 0.1667, 0.3333, 0.0635], ["N", 0.3333, 0.6667, 0.0635], ["N", 0.3333, 0.1667, 0.0635], ["N", 0.5, 0.5, 0.0635], ["N", 0.6667, 0.8333, 0.0635], ["N", 0.5, 0.0, 0.0635], ["N", 0.6667, 0.3333, 0.0635], ["N", 0.8333, 0.6667, 0.0635], ["N", 0.8333, 0.1667, 0.0635], ["Ga", 0.0, 0.5, 0.1019], ["Ga", 0.1667, 0.8333, 0.1019], ["Ga", 0.0, 0.0, 0.1019], ["Ga", 0.1667, 0.3333, 0.1019], ["Ga", 0.3333, 0.6667, 0.1019], ["Ga", 0.3333, 0.1667, 0.1019], ["Ga", 0.5, 0.5, 0.1019], ["Ga", 0.6667, 0.8333, 0.1019], ["Ga", 0.5, 0.0, 0.1019], ["Ga", 0.6667, 0.3333, 0.1019], ["Ga", 0.8333, 0.6667, 0.1019], ["Ga", 0.8333, 0.1667, 0.1019], ["N", 0.1667, 0.6667, 0.1145], ["N", 0.3333, 1.0, 0.1145], ["N", 0.1667, 0.1667, 0.1145], ["N", 0.3333, 0.5, 0.1145], ["N", 0.5, 0.8333, 0.1145], ["N", 0.5, 0.3333, 0.1145], ["N", 0.6667, 0.6667, 0.1145], ["N", 0.8333, 1.0, 0.1145], ["N", 0.6667, 0.1667, 0.1145], ["N", 0.8333, 0.5, 0.1145], ["N", 0.0, 0.8333, 0.1145], ["N", 1.0, 0.3333, 0.1145], ["Ga", 0.1667, 0.6667, 0.1529], ["Ga", 0.3333, 1.0, 0.1529], ["Ga", 0.1667, 0.1667, 0.1529], ["Ga", 0.3333, 0.5, 0.1529], ["Ga", 0.5, 0.8333, 0.1529], ["Ga", 0.5, 0.3333, 0.1529], ["Ga", 0.6667, 0.6667, 0.1529], ["Ga", 0.8333, 1.0, 0.1529], ["Ga", 0.6667, 0.1667, 0.1529], ["Ga", 0.8333, 0.5, 0.1529], ["Ga", 0.0, 0.8333, 0.1529], ["Ga", 1.0, 0.3333, 0.1529], ["N", 0.0, 0.5, 0.1654], ["N", 0.1667, 0.8333, 0.1654], ["N", 0.0, 0.0, 0.1654], ["N", 0.1667, 0.3333, 0.1654], ["N", 0.3333, 0.6667, 0.1654], ["N", 0.3333, 0.1667, 0.1654], ["N", 0.5, 0.5, 0.1654], ["N", 0.6667, 0.8333, 0.1654], ["N", 0.5, 0.0, 0.1654], ["N", 0.6667, 0.3333, 0.1654], ["N", 0.8333, 0.6667, 0.1654], ["N", 0.8333, 0.1667, 0.1654], ["Ga", 0.0, 0.5, 0.2038], ["Ga", 0.1667, 0.8333, 0.2038], ["Ga", 0.0, 0.0, 0.2038], ["Ga", 0.1667, 0.3333, 0.2038], ["Ga", 0.3333, 0.6667, 0.2038], ["Ga", 0.3333, 0.1667, 0.2038], ["Ga", 0.5, 0.5, 0.2038], ["Ga", 0.6667, 0.8333, 0.2038], ["Ga", 0.5, 0.0, 0.2038], ["Ga", 0.6667, 0.3333, 0.2038], ["Ga", 0.8333, 0.6667, 0.2038], ["Ga", 0.8333, 0.1667, 0.2038], ["N", 0.1667, 0.6667, 0.2164], ["N", 0.3333, 1.0, 0.2164], ["N", 0.1667, 0.1667, 0.2164], ["N", 0.3333, 0.5, 0.2164], ["N", 0.5, 0.8333, 0.2164], ["N", 0.5, 0.3333, 0.2164], ["N", 0.6667, 0.6667, 0.2164], ["N", 0.8333, 1.0, 0.2164], ["N", 0.6667, 0.1667, 0.2164], ["N", 0.8333, 0.5, 0.2164], ["N", 0.0, 0.8333, 0.2164], ["N", 1.0, 0.3333, 0.2164], ["H", 0.3333, 1.0, 0.2364], ["H", 0.1667, 0.1667, 0.2364], ["H", 0.3333, 0.5, 0.2364], ["H", 0.5, 0.8333, 0.2364], ["H", 0.6667, 0.6667, 0.2364], ["H", 0.6667, 0.1667, 0.2364], ["H", 0.8333, 0.5, 0.2364], ["H", 0.0, 0.8333, 0.2364], ["H", 1.0, 0.3333, 0.2364], ["O", 0.7337, 0.7615, 0.8656], ["Sr", 0.7482, 0.887, 0.8261], ["La", 0.9673, 0.9222, 0.6182], ["O", 0.1449, 0.4248, 0.839], ["Sr", 0.9946, 0.2952, 0.6169], ["O", 0.6815, 0.6427, 0.8093], ["Sr", 0.5234, 0.609, 0.8954], ["O", 0.0581, 0.8192, 0.6437], ["O", 0.6299, 0.3038, 0.7059], ["O", 0.1793, 0.4115, 0.7135], ["O", 0.1462, 0.1475, 0.8555], ["La", 0.845, 0.3596, 0.6775], ["O", 0.4168, 0.0757, 0.7646], ["O", 0.2894, 0.3006, 0.8003], ["Sr", 0.0481, 0.5203, 0.8033], ["Sr", 0.1858, 0.9534, 0.8255], ["O", 0.4926, 0.4662, 0.5887], ["Sr", 0.7635, 0.2834, 0.873], ["Sr", 0.7076, 0.7879, 0.9535], ["La", 0.3011, 0.9694, 0.6669], ["Sr", 0.4901, 0.9476, 0.8516], ["O", 0.9064, 0.5659, 0.7053], ["La", 0.5093, 0.3523, 0.6737], ["O", 0.3892, 0.4445, 0.6451], ["O", 0.0256, 0.5306, 0.5896], ["O", 0.847, 0.7325, 0.5859], ["La", 0.3056, 0.2624, 0.6132], ["O", 0.626, 0.5697, 0.6954], ["O", 0.9011, 0.5154, 0.8445], ["La", 0.5284, 0.6474, 0.6182], ["O", 0.0515, 0.4491, 0.6546], ["La", 0.7224, 0.5688, 0.8523], ["Sr", 0.0889, 0.1689, 0.6886], ["La", 0.5693, 0.6899, 0.7693], ["O", 0.0926, 0.1427, 0.6365], ["O", 0.9494, 0.4065, 0.9036], ["La", 0.7035, 0.4969, 0.7326], ["O", 0.8526, 0.4952, 0.77], ["Sr", 0.1909, 0.9823, 0.7489], ["O", 0.6138, 0.9055, 0.7554], ["La", 0.1485, 0.3234, 0.8821], ["O", 0.9751, 0.9512, 0.805], ["Sr", 0.264, 0.5407, 0.9424], ["O", 0.2849, 0.5653, 0.8944], ["O", 0.9484, 0.9852, 0.9653], ["La", 0.5327, 0.3243, 0.9323], ["O", 0.7485, 0.7992, 0.6407], ["O", 0.671, 0.3232, 0.5881], ["O", 0.7001, 0.3266, 0.962], ["Sr", 0.8225, 0.9716, 0.8888], ["La", 0.0678, 0.1966, 0.8134], ["La", 0.8496, 0.0009, 0.7369], ["O", 0.737, 0.4681, 0.6538], ["O", 0.4343, 0.7623, 0.6426], ["La", 0.6052, 0.1282, 0.6124], ["O", 0.0295, 0.5067, 0.9619], ["O", 0.5021, 0.5324, 0.9598], ["O", 0.4323, 0.9623, 0.5857], ["Sr", 0.4935, 0.2742, 0.7924], ["O", 0.3472, 0.1504, 0.9623], ["O", 0.1384, 0.7994, 0.7848], ["La", 0.2484, 0.3651, 0.7535], ["O", 0.7499, 0.1444, 0.6487], ["O", 0.3722, 0.7596, 0.9664], ["O", 0.4741, 0.4589, 0.8553], ["Sr", 0.4991, 0.9529, 0.9339], ["O", 0.7958, 0.7555, 0.7508], ["La", 0.8981, 0.7141, 0.7858], ["O", 0.0362, 0.3227, 0.7786], ["O", 0.3242, 0.5912, 0.7794], ["O", 0.1669, 0.3104, 0.5862], ["Sr", 0.2489, 0.7331, 0.61], ["La", 0.3785, 0.5412, 0.8233], ["Sr", 0.8294, 0.5359, 0.6102], ["O", 0.6881, 0.4983, 0.9024], ["O", 0.2812, 0.1176, 0.6921], ["La", 0.1459, 0.1264, 0.9395], ["O", 0.0925, 0.1231, 0.7407], ["La", 0.841, 0.7062, 0.677], ["O", 0.8272, 0.1828, 0.7157], ["Sr", 0.9724, 0.4065, 0.7382], ["O", 0.0739, 0.7353, 0.9043], ["O", 0.8533, 0.9314, 0.6938], ["Sr", 0.2754, 0.5526, 0.6737], ["Sr", 0.9023, 0.2647, 0.9432], ["O", 0.1417, 0.3086, 0.9626], ["O", 0.8, 0.1283, 0.5885], ["O", 0.9981, 0.1617, 0.9133], ["Sr", 0.3862, 0.8527, 0.7852], ["O", 0.6711, 0.0301, 0.9739], ["O", 0.4695, 0.9426, 0.6894], ["Sr", 0.5709, 0.0855, 0.7278], ["O", 0.2468, 0.786, 0.8422], ["O", 0.6196, 0.8451, 0.9163], ["La", 0.9087, 0.5778, 0.9291], ["O", 0.3884, 0.6714, 0.586], ["Sr", 0.3873, 0.2202, 0.8686], ["La", 0.1177, 0.6203, 0.8719], ["O", 0.5, 0.4575, 0.7572], ["O", 0.8403, 0.6742, 0.9631], ["O", 0.429, 0.1541, 0.6387], ["O", 0.1605, 0.0315, 0.5775], ["O", 0.7549, 0.0754, 0.856], ["O", 0.5083, 0.7903, 0.8186], ["La", 0.6585, 0.932, 0.6692], ["O", 0.5398, 0.1558, 0.9032], ["O", 0.3194, 0.2985, 0.9104], ["O", 0.4425, 0.118, 0.8321]]}, "definitions": "The barrier for holes is the channel's valence edge less the insulator's, and that for electrons is the insulator's conduction edge less the channel's. By our own rule, the glass's valence edge passes over one filled level for every 20 anions, which in oxides usually puts it 0.2 to 0.7 eV under the highest, and with nitrogen can put it further. Its conduction edge passes over up to as many empty levels that are spread over fewer than ten atoms.", "run_times": ["r²SCAN and HSE06 on the channel's crystal (4 atoms): 11 s on 16 vCPUs (Intel Xeon).", "melt, quench and vibrations of the glass with PET-MAD, 6 runs (99 atoms): 923 to 1,396 s each on 4 vCPUs (AMD EPYC, Intel Xeon).", "r²SCAN relaxation of the glass in the DFT code, 6 runs (99 atoms): 155 to 805 s each on 16 vCPUs (AMD EPYC, Intel Xeon).", "levels of the glass in the DFT code, once with HSE06 and twice with dielectric-dependent PBE0, 6 runs (99 atoms): 366 to 593 s each on 16 vCPUs (AMD EPYC).", "melt and quench of the insulator on the channel with PET-MAD, 10 runs (276 atoms): 1,069 to 6,337 s each on 16 vCPUs (AMD EPYC).", "r²SCAN relaxation of the stack in the DFT code, 10 runs (366 atoms): 748 to 1,651 s each on 16 vCPUs (Intel Xeon)."]}